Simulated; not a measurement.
{"formula": "Y2Pt2S7", "space_group": "Fd-3m", "property": "elastic stiffness", "method": {"name": "r²SCAN, from the stresses under strains of about 1% with the atoms relaxed, at 0 K", "program": "dft", "known_error": "In our tests of r²SCAN on semiconductors and insulators without moments, the bulk modulus was typically 6% from the measured one (167 crystals), and the shear modulus 4%, mostly too high (57)."}, "notes": ["The constants are the independent ones, in Voigt's notation.", "The first three moduli are a polycrystal's, as Hill's means of Reuss's and Voigt's bounds, and they give the sound speeds and the Debye temperature. The hydrostatic bulk modulus is a single crystal's, in the limit of zero pressure. The minimum conductivity is Cahill's estimate of what vibrations alone would carry in the same solid fully disordered, at high temperature, and isn't the crystal's.", "An elastically stable crystal can still have unstable vibrations.", "The values leave out spin–orbit coupling."], "structure": {"origin_choice": 2, "cell": {"a": 12.171}, "sites": [["Y", "16c", 0, 0, 0], ["Pt", "16d", 0.5, 0.5, 0.5], ["S", "8a", 0.125, 0.125, 0.125], ["S", "48f", 0.4141, 0.125, 0.125]], "relaxed_in": "r²SCAN", "starting_structure": "a calculated one from the Materials Project"}, "values": {"bulk_modulus_GPa": 109, "shear_modulus_GPa": 50.8, "young_modulus_GPa": 132, "poisson_ratio": 0.3, "elastically_stable": true, "elastic_constants_GPa": {"C11": 172, "C12": 77.2, "C44": 53.1}, "density_g_per_cm3": 5.84, "hydrostatic_bulk_modulus_GPa": 109, "bulk_modulus_bounds_GPa": [109, 109], "shear_modulus_bounds_GPa": [50.7, 50.9], "universal_anisotropy_index": 0.02, "bulk_over_shear_modulus": 2.14, "young_moduli_along_x_y_z_GPa": [125, 125, 125], "linear_compressibilities_along_x_y_z_per_TPa": [3.06, 3.06, 3.06], "longitudinal_sound_speed_km_per_s": 5.5, "transverse_sound_speed_km_per_s": 2.95, "mean_sound_speed_km_per_s": 3.29, "debye_temperature_K": 358, "minimum_lattice_thermal_conductivity_W_per_m_K": 0.85}, "ground_state": {"method": "r²SCAN", "program": "dft", "energy_above_hull_meV_per_atom": 82, "magnetic_order": "none"}, "notes_on_the_results": {"notes": ["The remaining notes are on the crystal's structure and ground state.", "At its size, the gap in r²SCAN is typically 20 to 40% too narrow, by our tests, and can be under half the real one."]}, "run_times": {"this_property": ["r²SCAN relaxation in a fixed cell for the elastic constants, 3 runs (22 atoms, 5×5×5 k-mesh): from 19 s to 34 s (both of those: 4 steps) on 16 vCPUs, summing to 79 s."]}}